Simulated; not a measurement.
{"property": "formation energy and charge levels of a defect in a 2D semiconductor or insulator", "host": "monolayer HfSe₂ (1T)", "formula": "HfSe2", "defect": "the atoms of CO on a site of Se", "symbol": "CO_Se", "series": ["Groups on a site of Se, in monolayer HfSe₂, with what is put in changing", "Monolayers with CO on the site of an anion, with the host changing"], "method": "Plane-wave PAW DFT in our DFT code, on a free-standing monolayer that repeats only in its plane, with no symmetry and no vibrations. r²SCAN+rVV10 made 84 rough relaxations in a cell of 36 sites at one k-point, from different sites, remade bonds, random moves and net spins, and from the lowest neutral shapes among 120 relaxations in a learned potential. The search had no starts from the learned potential PET-MAD. In 3,051 other cases its starts gave a neutral form over 0.1 eV (4% of a typical gap) below the other first starts' in 1.0%, and such a form of another defect in 2.4%. That test covered only neutral states. r²SCAN+rVV10 relaxed the lowest few at each charge in the main cell of 108 sites at Γ, and HSE06, which has no dispersion here, relaxed the lowest few of those, and each charge's shape at the next. r²SCAN+rVV10 also tried HSE06's lowest. rev-vdW-DF2 relaxed only r²SCAN+rVV10's lowest, or failing that HSE06's. Each of these three functionals has its own lattice, which is held. Forces were brought under 0.025 eV/Å. The charges from −2 to +2 were tried. The screened hybrid is a single point on HSE06's structure. It is r²SCAN with a share of exact exchange that follows the sheet's calculated screening, from 8% at short range to 100% at long range. Spin–orbit coupling is only in the values that name it, which are single points with any moment along the normal. Each listed charge's lowest state in the main cell was tested by our DFT code's search for lower electronic states. A charged cell is corrected to a lone defect by our own form of the dielectric-slab correction (after Komsa and others, Phys. Rev. X 4, 031044), with r²SCAN+rVV10's static polarisabilities and the far atoms' potentials.", "lab_check_and_known_error": "This kind missed its lab check for levels, sites and ionisation energies, and passed it for the type of doping. The levels were measured by tunnelling in Mo and W dichalcogenides on substrates, while these sheets are free, and are themselves uncertain by 0.1 to 0.35 eV. With spin–orbit shifts added, HSE06's one-electron levels missed 21 measured depths by 0.30 eV on average (14% of the gap, against a mark of 10%), mostly by being shallower, and ordered 87% of clearly different pairs rightly. Its charge transition levels missed 12 by 0.29 eV (15%), the screened hybrid's by 0.27 (14%), and both ordered only 55% rightly. HSE06 had the measured type of doping in 24 of 26 cases, and the site, shape or spin in 10 of 14, some of them measured on thicker crystals, and two hosts' ionisation energies missed by 3% on average. Before doubtful measurements were set aside those were 25 of 29, 10 of 15 and, for three hosts, 6%. No formation energy was checked against a measurement. In r²SCAN+rVV10, and mostly in Mo and W dichalcogenides, a cell about twice as large moved formation energies and levels by 0.02 eV on average (under 1% of the mean energy or gap), though a shallow carrier's can move by 0.2. In that functional VASP repeated 49 formation energies to 0.02 eV on average (0.7% of their mean size), and 99 levels to under 0.01 eV (0.3% of the gap). In 59 cases from across this kind, a search with three times the starts found an HSE06 state that was over 0.1 eV lower (4% of a typical gap) at 10 of 195 charges, by up to 0.85 eV, though at none in a Mo or W dichalcogenide.", "definitions": "A defect counts as named while its guests stay near their sites and no other atom leaves its own by most of a bond. Other defects of the same atoms, such as swaps, weren't searched in full. Charge transition levels are thermodynamic, between the lowest shapes and spins found at each charge, and include the weakly screened energy of charging a sheet in vacuum. Of the band gaps, only the screened hybrid's and G₀W₀'s have that energy too, so a level just beyond another method's edge (a negative depth) can be inside a free sheet's gap. The screened hybrid's depths can be a few tenths of an eV too large, as its gap is mostly wider than G₀W₀'s and lacks spin–orbit coupling. A substrate or a dielectric would narrow the gap, and make donors and acceptors shallower. A carrier spreads over the cell if its mean weight on the outer half of the atoms is over 60% of that on all. A charge that is only such a carrier isn't counted, and a method that doesn't hold a charge has no value for its levels. A defect that is positive at mid-gap acts as a donor, and one that is negative as an acceptor, while a neutral one may still be a deep trap. There two charges are given where a level lies within 0.1 eV, and a neutral defect's spread carrier counts as given up. The screening length is 2π times the in-plane polarisability. One-electron levels are Kohn–Sham eigenvalues above that method's valence band, aligned by the far atoms with no charge correction. They're among the ten bands on either side of the last filled one, less those that spread over the cell. Without spin or spin–orbit coupling each holds two electrons. HSE06's solid reservoirs have r²SCAN+rVV10's cells, which are scaled to its own minimum unless they hold layers, chains or molecules. In a limit that is rich in one of the host's elements, the monolayer sets the other's, and no further compound is considered. A method in which the monolayer is unstable against its elements has no such limits. Heights count from the bent sheet, and nearest atoms are in Å from the defect's middle, with z along the normal. Moments are Hirshfeld's. A small v is a vacancy.", "host_values": {"lattice_constants_Å": {"HSE06": [3.771], "r²SCAN+rVV10": [3.755], "rev-vdW-DF2": [3.75]}, "bonds_in_HSE06_Å": {"Hf–Se": [2.68]}, "band_gap_eV": {"HSE06": 1.36, "screened hybrid": 2.06, "r²SCAN+rVV10": 0.95, "rev-vdW-DF2": 0.57, "r²SCAN+rVV10 with spin–orbit coupling": 0.78, "G₀W₀ from r²SCAN, on HSE06's structure": 2.03}, "valence_band_from_the_vacuum_eV": {"HSE06": -6.14, "screened hybrid": -6.49, "r²SCAN+rVV10": -5.9, "rev-vdW-DF2": -5.69, "r²SCAN+rVV10 with spin–orbit coupling": -5.71}, "static_screening_length_in_r²SCAN+rVV10_Å": 133.8, "formation_energy_eV_per_formula_unit": {"HSE06": -4.65, "r²SCAN+rVV10": -4.4, "rev-vdW-DF2": -3.82}}, "formation_energy_when_neutral_eV": {"caution": "Some of these results are doubtful; see the notes after them.", "from graphite, O₂ gas and solid Se (P3_121)": {"HSE06": 1.02, "r²SCAN+rVV10": 0.71, "rev-vdW-DF2": 0.31}, "on the two limits": "They are lower bounds, since a guest's own compounds with the host's elements may form first, which can raise them by several eV.", "Hf-rich, with C from graphite and O from O₂ gas": {"HSE06": -1.31, "r²SCAN+rVV10": -1.49, "rev-vdW-DF2": -1.6}, "Se-rich, with C from graphite and O from O₂ gas": {"HSE06": 1.02, "r²SCAN+rVV10": 0.71, "rev-vdW-DF2": 0.31}, "notes_on_the_results": {"caution": ["The defect overlaps its images, so this value depends on the cell's size. In r²SCAN+rVV10 it moves by +0.14 eV from Γ to the zone's boundary."]}}, "agreement_of_the_methods": "HSE06, r²SCAN+rVV10 and rev-vdW-DF2 agree on the sign of the formation energy from the elements, and span 0.71 eV, or 70% of the largest. HSE06, screened hybrid, r²SCAN+rVV10 and rev-vdW-DF2 agree on its charge at mid-gap. From the vacuum, the 3 functionals' (+2/+1) levels span 0.37 eV, or 27% of HSE06's gap. From the vacuum, the 3 functionals' (+1/0) levels span 0.18 eV, or 13% of HSE06's gap. From the vacuum, the 4 functionals' (0/-1) levels span 0.13 eV, or 10% of HSE06's gap. From the vacuum, the 4 functionals' (-1/-2) levels span 0.13 eV, or 10% of HSE06's gap. From the vacuum, the 4 functionals' (+2/0) levels span 0.12 eV, or 9% of HSE06's gap. From the vacuum, the 4 functionals' (0/-2) levels span 0.06 eV, or 4% of HSE06's gap.", "states": [{"charge": 2, "method": "HSE06", "net_spin_μB": 0, "structure": "One C lies 0.23 Å outwards and 0.85 Å sideways from a site of Se, with 1 O at 1.12 Å and 1 Hf at 2.44 Å. From it, that site's other neighbours are 2 Hf at 3.67 Å. One O lies 1.21 Å outwards and 0.29 Å sideways from a site of Se, with 1 C at 1.12 Å. The sheet bends by 0.2 Å across the cell.", "Bader_charges_e": ["C +1.03", "O -1.14"], "charge_correction_eV": 1.77, "nearest_atoms": ["C -0.24 0.14 1.65", "O 0.24 -0.14 2.62", "Hf -1.59 0.92 -0.22", "Se -3.26 -0.28 1.46", "Se -1.39 2.96 1.46", "Hf 0.49 -2.81 -0.41", "Hf 2.67 0.97 -0.42", "Se 4.17 -0.24 1.36", "Se 2.30 -3.50 1.36", "Se -1.29 -3.51 1.38", "Se 2.39 2.87 1.37", "Se -1.35 -1.33 -1.60", "Se 0.47 1.83 -1.60", "Se 2.32 -1.34 -1.66"], "next_states_found": [{"higher_by_eV": {"HSE06": 1.11}, "net_spin_μB": 0, "structure": "One C lies 1.23 Å from the sheet's middle plane, in line with a site of Se on the sheet's far side along the normal, with 2 Se at 1.87 Å and 3 Hf at 2.42 (×2) and 2.61 Å. One O lies 0.93 Å inwards and 0.24 Å sideways from a site of Se, with 3 Hf at 2.05 and 2.08 (×2) Å. Of the host's atoms, these have drawn together: Hf–Hf from 3.77 to 3.18 Å. Of the host's atoms, these have drawn apart: Hf–Se from 2.68 to 3.36 Å (×2). The sheet bends by 0.2 Å across the cell."}]}, {"charge": 1, "method": "HSE06", "net_spin_μB": 1, "structure": "One C lies 1.13 Å from the sheet's middle plane, bridging two atoms, with 2 Se at 1.91 Å and 3 Hf at 2.33 and 2.39 (×2) Å. One O lies 0.94 Å inwards and 0.20 Å sideways from a site of Se, with 3 Hf at 2.05 and 2.08 (×2) Å. Of the host's atoms, these have drawn together: Hf–Hf from 3.77 to 3.14 Å. Of the host's atoms, these have drawn apart: Hf–Se from 2.68 to 3.21 Å (×2). The sheet bends by 0.2 Å across the cell.", "largest_moments_μB": ["C 0.26", "Se 0.15", "Se 0.15", "Hf 0.11", "Se 0.06"], "Bader_charges_e": ["C -1.15", "O -1.34"], "charge_correction_eV": 0.45, "nearest_atoms": ["C -1.19 -0.69 0.99", "O 1.19 0.69 0.49", "Se -0.91 -2.46 1.65", "Se -2.58 0.44 1.65", "Hf 2.84 1.64 -0.26", "Hf -0.68 1.42 -0.04", "Hf 0.89 -1.30 -0.04", "Hf -2.78 -1.61 -0.44", "Se -0.85 -0.49 -1.97", "Se 2.92 -0.56 -1.76", "Se 0.98 2.81 -1.76", "Se -0.80 3.69 1.46", "Se 2.80 -2.54 1.46", "Se 2.90 3.76 1.41", "Se 4.71 0.63 1.41", "Se -4.53 -2.62 1.32"], "next_states_found": [{"higher_by_eV": {"HSE06": 0.08}, "net_spin_μB": 1, "structure": "One C lies 0.19 Å outwards and 0.85 Å sideways from a site of Se, with 1 O at 1.12 Å and 1 Hf at 2.42 Å. From it, that site's other neighbours are 2 Hf at 3.64 Å. One O lies 1.17 Å outwards and 0.28 Å sideways from a site of Se, with 1 C at 1.12 Å. The sheet bends by 0.1 Å across the cell."}]}, {"charge": 0, "method": "HSE06", "net_spin_μB": 0, "structure": "One C lies 0.22 Å from the sheet's middle plane, with 2 Se at 1.97 and 1.99 Å and 3 Hf at 2.17, 2.19 and 2.26 Å. One O lies 0.91 Å inwards and 0.25 Å sideways from a site of Se, with 3 Hf at 2.05, 2.08 and 2.14 Å. Of the host's atoms, these have drawn together: Hf–Hf from 3.77 to 3.30 Å and Hf–Hf from 3.77 to 3.41 Å. The sheet bends by 0.2 Å across the cell.", "Bader_charges_e": ["C -1.29", "O -1.35"], "nearest_atoms": ["C -1.23 -0.53 0.13", "O 1.23 0.53 0.55", "Se -2.57 0.34 1.30", "Se -0.97 -0.63 -1.84", "Hf 2.92 1.39 -0.22", "Hf -0.48 1.51 -0.11", "Hf 0.81 -1.51 0.10", "Hf -2.73 -2.09 -0.03", "Se -0.84 -3.06 1.65", "Se 2.90 -0.82 -1.68", "Se 1.17 2.67 -1.82", "Se 2.83 -2.75 1.54", "Se 2.96 3.56 1.40", "Se 4.78 0.41 1.44", "Se -0.72 3.62 1.45", "Se -4.56 -0.86 -1.62", "Se -2.59 2.52 -1.67", "Hf -4.61 1.47 -0.31"], "next_states_found": [{"higher_by_eV": {"HSE06": 0.14}, "net_spin_μB": 0, "structure": "One C lies 1.01 Å from the sheet's middle plane, in a hollow, with 2 Se at 1.97 Å and 3 Hf at 2.14 and 2.36 (×2) Å. One O lies 0.94 Å inwards and 0.21 Å sideways from a site of Se, with 3 Hf at 2.04 and 2.08 (×2) Å. Of the host's atoms, these have drawn together: Hf–Hf from 3.77 to 3.11 Å. The sheet bends by 0.2 Å across the cell."}, {"higher_by_eV": {"HSE06": 0.92}, "net_spin_μB": 2, "structure": "One C lies 0.62 Å inwards and 0.28 Å sideways from a site of Se, with 1 O at 1.30 Å and 3 Hf at 2.08 and 2.30 (×2) Å. One O lies 0.08 Å inwards and 0.90 Å sideways from a site of Se, with 1 C at 1.30 Å and 2 Hf at 2.21 Å."}]}, {"charge": -1, "method": "HSE06", "net_spin_μB": 1, "structure": "One C lies 0.63 Å inwards and 0.27 Å sideways from a site of Se, with 1 O at 1.30 Å and 3 Hf at 2.08 and 2.30 (×2) Å. One O lies 0.08 Å inwards and 0.89 Å sideways from a site of Se, with 1 C at 1.30 Å and 2 Hf at 2.21 Å.", "largest_moments_μB": ["C 0.34", "O 0.16", "Hf 0.13", "Hf 0.07", "Hf 0.07"], "Bader_charges_e": ["C -0.32", "O -1.24"], "charge_correction_eV": 0.44, "nearest_atoms": ["C 0.00 -0.58 0.93", "O 0.00 0.58 1.50", "Hf 0.00 -2.34 -0.18", "Hf 1.77 0.67 0.17", "Hf -1.76 0.67 0.17", "Se -1.91 3.00 1.62", "Se 1.91 3.00 1.62", "Se 0.00 1.85 -1.49", "Se 1.99 -1.34 -1.65", "Se -1.98 -1.34 -1.66", "Se 1.83 -3.57 1.46", "Se -1.83 -3.57 1.45", "Hf 0.00 4.01 0.06", "Se 3.74 -0.37 1.63", "Se -3.74 -0.37 1.62"]}, {"charge": -2, "method": "HSE06", "net_spin_μB": 0, "structure": "One C lies 0.61 Å inwards and 0.28 Å sideways from a site of Se, with 1 O at 1.35 Å and 3 Hf at 2.00 and 2.21 (×2) Å. One O lies 0.93 Å sideways from a site of Se, with 1 C at 1.35 Å and 2 Hf at 2.16 Å. Of the host's atoms, these have drawn together: Hf–Hf from 3.77 to 3.34 Å and Hf–Hf from 3.77 to 3.36 Å (×2).", "Bader_charges_e": ["C -0.64", "O -1.22"], "charge_correction_eV": 1.78, "nearest_atoms": ["C 0.00 -0.60 0.96", "O 0.00 0.60 1.57", "Hf 0.00 -2.28 -0.13", "Hf -1.67 0.62 0.20", "Hf 1.67 0.62 0.20", "Se -1.91 3.00 1.63", "Se 1.91 3.00 1.63", "Se 0.00 1.87 -1.51", "Se 1.99 -1.37 -1.64", "Se -1.99 -1.37 -1.64", "Se 1.85 -3.60 1.48", "Se -1.85 -3.60 1.48", "Hf 0.00 3.97 0.09", "Se -3.74 -0.37 1.62", "Se 3.74 -0.37 1.62"]}], "lowest_neutral_shapes_of_the_search": [{"method": "r²SCAN+rVV10, roughly, in the small cell", "above_the_lowest_eV": 0.0, "net_spin_μB": 0, "structure": "One C lies 0.24 Å from the sheet's middle plane, in a hollow, with 2 Se at 2.00 Å and 3 Hf at 2.16, 2.19 and 2.27 Å. One O lies 0.86 Å inwards and 0.24 Å sideways from a site of Se, with 3 Hf at 2.05, 2.09 and 2.13 Å. Of the host's atoms, these have drawn together: Hf–Hf from 3.75 to 3.30 Å and Hf–Hf from 3.75 to 3.39 Å."}, {"method": "r²SCAN+rVV10, roughly, in the small cell", "above_the_lowest_eV": 0.12, "net_spin_μB": 0, "structure": "One C lies 1.02 Å from the sheet's middle plane, in a hollow, with 2 Se at 1.98 Å and 3 Hf at 2.14 and 2.37 (×2) Å. One O lies 0.90 Å inwards and 0.21 Å sideways from a site of Se, with 3 Hf at 2.04 and 2.08 (×2) Å. Of the host's atoms, these have drawn together: Hf–Hf from 3.75 to 3.12 Å."}, {"method": "r²SCAN+rVV10, roughly, in the small cell", "above_the_lowest_eV": 0.72, "net_spin_μB": 2, "structure": "One C lies 0.57 Å inwards and 0.31 Å sideways from a site of Se, with 1 O at 1.25 Å and 3 Hf at 2.14 and 2.48 (×2) Å. One O lies 0.81 Å sideways from a site of Se, with 1 C at 1.25 Å and 2 Hf at 2.38 and 2.41 Å."}, {"method": "r²SCAN+rVV10, roughly, in the small cell", "above_the_lowest_eV": 0.75, "net_spin_μB": 0, "structure": "One C lies 0.55 Å inwards and 0.39 Å sideways from a site of Se, with 1 O at 1.24 Å and 3 Hf at 2.12, 2.34 and 2.80 Å. One O lies 0.05 Å inwards and 0.75 Å sideways from a site of Se, with 1 C at 1.24 Å and 2 Hf at 2.23 and 2.61 Å."}], "run_times": ["r²SCAN+rVV10 single point in our DFT code (36 atoms): 17 s on 4 vCPUs (AMD EPYC).", "r²SCAN+rVV10 rough relaxations of the search, up to eight in turn, in our DFT code, 17 runs (37 atoms): 43 to 1,018 s each on 4 vCPUs (AMD EPYC 9755).", "relaxations with a learned potential, and not DFT (37 atoms): 7 s on one shared H100.", "r²SCAN+rVV10 single point in our DFT code, 7 runs (108 to 109 atoms): 94 to 380 s each on 16 vCPUs (AMD EPYC, AMD EPYC 9755, Intel Xeon 6975P-C).", "r²SCAN+rVV10 relaxation in our DFT code, 8 runs (109 atoms): 239 to 615 s each on 16 vCPUs (AMD EPYC 9755, Intel Xeon 6975P-C).", "r²SCAN+rVV10 relaxation in our DFT code, in which at least one calculation stopped for want of memory, 4 runs (109 atoms): 601 to 944 s each on 16 vCPUs (AMD EPYC 9755).", "r²SCAN+rVV10 relaxation in our DFT code, 4 runs (109 atoms): 21 to 35 s each on one H100.", "HSE06 single point in our DFT code (108 atoms): 19 s on one H100.", "HSE06 relaxation in our DFT code, 14 runs (109 atoms): 20 to 93 s each on one H100.", "HSE06 search for a lower electronic state in our DFT code, 6 runs (109 atoms): 65 to 94 s each on one H100.", "r²SCAN+rVV10 search for a lower electronic state in our DFT code, in which at least one calculation stopped for want of memory, 3 runs (109 atoms): 579 to 660 s each on 16 vCPUs (AMD EPYC 9755, Intel Xeon Platinum 8488C).", "r²SCAN+rVV10 search for a lower electronic state in our DFT code, 3 runs (109 atoms): 22 to 26 s each on one H100.", "screened hybrid single point in our DFT code (108 atoms): 45 s on one H200.", "screened hybrid single point with a search for a lower electronic state in our DFT code, 5 runs (109 atoms): 90 to 244 s each on one H100.", "rev-vdW-DF2 single point in our DFT code (108 atoms): 130 s on 16 vCPUs (AMD EPYC).", "rev-vdW-DF2 relaxation with a search for a lower electronic state in our DFT code, 5 runs (109 atoms): 362 to 1,100 s each on 16 vCPUs (AMD EPYC 9755, Intel Xeon Platinum 8375C, Intel Xeon Platinum 8488C).", "r²SCAN+rVV10 spin–orbit single point in our DFT code (108 atoms): 25 s on one H200.", "r²SCAN+rVV10 spin–orbit single point with a search for a lower electronic state in our DFT code, 5 runs (109 atoms): 36 to 74 s each on one H100.", "r²SCAN+rVV10 search for a lower electronic state in our DFT code, 2 runs (109 atoms): 1,066 to 1,151 s each on 16 vCPUs (AMD EPYC 9755)."]}